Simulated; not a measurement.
{"formula": "CaCo6As4", "space_group": "P-6m2", "property": "magnetic moments under pressure", "method": {"name": "r²SCAN, from cells of slightly less and more volume with the shape and atoms relaxed, at 0 K", "program": "dft", "known_error": "In our tests of r²SCAN on three strongly magnetic metals, the net moment's fall with pressure was within 12% of the measured one in two of them, but three times too small in YFe₂, and in 29 crystals whose d ln m/d ln V was 1 or more, another meta-GGA found no magnetic order in half, and typically differed by a factor of two in the rest."}, "notes": ["The remaining notes are on the crystal's structure and ground state.", "r²SCAN puts the magnetic metals Cr, Fe and Co too low in energy beside many of their compounds, so one that has been made can seem unstable, most of all where that element is among its competing phases.", "A non-collinear magnetic order, of which none was calculated, may be lower.", "r²SCAN can give a metal moments that are too large, or that the real one lacks, and can choose the wrong order."], "caution": "The crystal's structure or ground state is in some doubt; see the notes after the results.", "structure": {"cell": {"a": 6.801, "c": 3.649}, "sites": [["Ca", "1a", 0, 0, 0], ["Co", "3j", 0.537, 0.463, 0], ["Co", "3k", 0.2058, 0.7942, 0.5], ["As", "1c", "1/3", "2/3", 0], ["As", "3k", 0.8143, 0.1857, 0.5]], "relaxed_in": "r²SCAN", "starting_structure": "a calculated one from the Open Quantum Materials Database"}, "values": {"log_moment_slope_with_log_volume": 4.24, "hydrostatic_bulk_modulus_GPa": 135}, "ground_state": {"method": "r²SCAN", "program": "dft", "energy_above_hull_meV_per_atom": 57, "magnetic_order": "antiferromagnetic"}, "notes_on_the_results": {"notes": ["With 2% less and more volume (steps of 0.02 in ln V), and the shape and atoms relaxed, in the same magnetic order, the pressure changes by +2.91 and −2.51 GPa, which is a bulk modulus of 135 GPa. Each 1% of volume changes a by 0.29% and c by 0.42%.", "The integral of the spin density's size, which is 0.54 μB per atom, changes by −7.96% when squeezed and by +8.98% when stretched, so d ln m/d ln V is 4.24.", "The remaining notes are on the crystal's structure and ground state.", "In its magnetic order, a distortion shifts atoms by up to 0.01 Å, which is averaged out in the structure that is given."]}, "run_times": {"this_property": ["r²SCAN relaxation in a fixed cell, 6 runs (22 atoms, 300 k-points, spin-polarised): from 1.9 min (3 steps) to 2.9 min (4 steps) on 16 vCPUs (AMD EPYC), summing to 14 min."]}}